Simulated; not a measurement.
{"formula": "CaCeY2N4", "space_group": "P2/m", "property": "orbital make-up of the electronic states", "method": {"name": "r²SCAN, with Löwdin's projections of the states", "program": "our DFT code", "known_error": "In our tests on 61 crystals, our DFT code and VASP agreed within 0.05 eV on a centre and 1 point on a share nine times in ten, but another choice of orbitals often changes a share by 10 to 60% of itself, and typically moves a centre by 0.1 eV, or by 0.3 for an early metal's d and 0.7 for a metal's p."}, "notes": ["Our DFT code projects the states on free atoms' orbitals, made orthogonal by Löwdin's method, and our own script averages over energy, so counts and shares are approximate.", "A shell's centre is the mean energy of the middle 80% of its filled states, over all its element's atoms, and its marks are the means around their 10% and 90% points. Its count includes its share of the bonds, so a formally empty shell has one too.", "What a shell has below the lowest energy that is counted, as in the 2s bands of N, O and F, is left out, so its count can be short.", "Energies are from the valence-band top, and states are counted down to −12 eV. A shell may have gaps between its marks, so its centre is a mean and needn't be a level. Weight in a distant band can pull a mark far out, and the centre too.", "The shares of the highest filled and the lowest empty state are means over any states that are degenerate with them. Those within 0.3 eV can differ, since a flatter band nearby can outweigh that state.", "The rest of the states lies in shells that aren't named, such as most elements' outer s, or in no orbital, as between the atoms. Most metals' empty p shells aren't projected on, so their neighbours' counts and shares take in part of that weight.", "The empty d shell of Ca is projected on for the shares, and not for the counts.", "The d shells of Ca, Ce and Y are wide enough to take in part of the neighbours' states, so their weight in the filled states can be too high.", "These states are calculated without spin–orbit coupling, which would split Ce 4f."], "values": {"filled_shells": {"Ce 5d": {"electrons_per_atom": 1.7, "centre_eV": -2.0, "lower_mark_eV": -3.0, "upper_mark_eV": -1.0}, "Ce 4f": {"electrons_per_atom": 0.9, "centre_eV": -0.97, "lower_mark_eV": -2.2, "upper_mark_eV": -0.3}, "Y 4d": {"electrons_per_atom": 1.5, "centre_eV": -1.79, "lower_mark_eV": -5.3, "upper_mark_eV": -0.8}, "N 2p": {"electrons_per_atom": 4.2, "centre_eV": -1.47, "lower_mark_eV": -2.7, "upper_mark_eV": -0.6}}, "shares_within_0.3_eV_of_the_valence_band_top_percent": {"N 2p": 74, "Ce 4f": 14, "Y 4d": 4, "Ca 3d": 2, "Ce 5d": 1, "the rest": 4}, "shares_within_0.3_eV_of_the_conduction_band_bottom_percent": {"Y 4d": 37, "Ce 5d": 29, "Ce 4f": 22, "Ca 3d": 8, "N 2p": 3, "the rest": 1}, "shares_of_the_highest_filled_state_percent": {"N 2p": 85, "Ce 4f": 12, "the rest": 3}, "shares_of_the_lowest_empty_state_percent": {"Y 4d": 48, "Ce 5d": 40, "Ca 3d": 11, "N 2p": 1}}, "structure": {"cell": {"a": 5.998, "b": 3.515, "c": 6.031, "beta": 108.41}, "sites": [["Ca", "1a", 0, 0, 0], ["Ce", "1e", 0.5, 0.5, 0], ["Y", "1f", 0, 0.5, 0.5], ["Y", "1g", 0.5, 0, 0.5], ["N", "2m", 0.2533, 0, 0.7438], ["N", "2n", 0.2696, 0.5, 0.254]], "relaxed_in": "r²SCAN", "starting_structure": "a calculated one from the Alexandria database"}, "ground_state": {"method": "r²SCAN", "program": "our DFT code", "energy_above_hull_meV_per_atom": 32, "magnetic_order": "none"}, "notes_on_the_results": {"notes": ["The remaining notes are on the crystal's structure and ground state.", "At its size, the gap in r²SCAN is typically 20 to 40% too narrow, by our tests, and can be under half the real one."]}, "run_times": {"this_property": ["Our DFT code, r²SCAN single point with density of states, 2 runs (8 atoms, 200 k-points, 1,600-point k-mesh for the density of states): 23 s each on 16 vCPUs (Intel Xeon).", "Of these, the runs added for the analysis of the shells (methods run: r²SCAN) used 6.1 vCPU-minutes.", "Of these, the runs added for the analysis of the band edges (methods run: r²SCAN) used 6.1 vCPU-minutes.", "A calculation may also rest on runs that weren't added for it."]}}